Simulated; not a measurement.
{"formula": "KVO(AsO4)", "space_group": "Pna2_1", "property": "band gap", "method": {"name": "HSE06, without phonons or spin–orbit coupling", "program": "dft", "known_error": "In our tests on seven magnetic oxides of Ti or V, HSE06's gap was 0.9 to 2.2 eV wider than the measured one."}, "notes": ["Excitations within a partly filled d shell can absorb light far below this gap.", "The remaining notes are on the crystal's structure and ground state.", "r²SCAN+U can choose the wrong magnetic order, or give one to a crystal that really has none.", "A U can give moments to a compound with one d electron that really has none, as it does the metal SrVO₃, and VO₂, whose ions really pair."], "caution": "The crystal's structure or ground state is in some doubt; see the notes after the results.", "structure": {"cell": {"a": 13.059, "b": 6.542, "c": 10.69}, "sites": [["K", "4a", 0.1058, 0.2054, 0], ["K", "4a", 0.1248, 0.774, 0.2558], ["V", "4a", 0.1249, 0.4975, 0.5678], ["V", "4a", 0.2484, 0.7727, 0.8165], ["As", "4a", 0.0017, 0.3242, 0.3065], ["As", "4a", 0.1817, 0.0003, 0.5523], ["O", "4a", 0.0059, 0.5273, 0.677], ["O", "4a", 0.0155, 0.4858, 0.4269], ["O", "4a", 0.0995, 0.8346, 0.8202], ["O", "4a", 0.1059, 0.2007, 0.5874], ["O", "4a", 0.1066, 0.7987, 0.5183], ["O", "4a", 0.107, 0.1757, 0.2874], ["O", "4a", 0.2139, 0.5505, 0.6752], ["O", "4a", 0.2217, 0.4447, 0.4276], ["O", "4a", 0.2358, 0.4514, 0.1709], ["O", "4a", 0.2368, 0.5361, 0.93]], "relaxed_in": "r²SCAN+U (U = 1 eV on V)", "starting_structure": "a measured one from the Crystallography Open Database"}, "values": {"band_gap_eV": 2.93, "gap_type": "direct", "valence_top_at": "Γ", "conduction_bottom_at": "Γ", "least_direct_gap_eV": 2.93, "sizes_of_the_largest_moments_within_atomic_spheres_μB": {"V": 0.76}}, "ground_state": {"method": "r²SCAN+U", "program": "dft", "energy_above_hull_meV_per_atom": 0, "band_gap_eV": 1.36, "magnetic_order": "ferromagnetic", "kind_of_order_is_decided_in_this_method": false}, "notes_on_the_results": {"notes": ["Both edges belong to the majority spin.", "The remaining notes are on the crystal's structure and ground state.", "The magnetic order is undecided, since the lowest states are too close to rank with confidence.", "The gap depends on the order: in r²SCAN+U and on the same k-points, another state, with opposed spins and no net moment, has a gap that is 0.08 eV wider."]}, "run_times": {"this_property": ["HSE06 single point with band energies (64 atoms, 4 k-points, bands at 7 k-points, spin-polarised): 3.5 min on 32 vCPUs (Intel Xeon)."]}}